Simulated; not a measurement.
{"formula": "Mg2HgCdSe4", "space_group": "I-42m", "property": "piezoelectric response", "method": {"name": "r²SCAN+rVV10, from the Berry phases and stresses of strained cells, the Born charges and the vibrations at Γ, at 0 K, with the response to a field in r²SCAN", "program": "our DFT code", "known_error": "In our tests of r²SCAN on three crystals like wurtzite, d₃₃ was 2 to 20% from the measured one, and a soft crystal's coefficients, or those whose electrons' and atoms' parts largely cancel, can be much further off."}, "notes": ["The coefficients are the independent ones of one domain, in Voigt's notation, with x along a and y in the plane of a and b. e is for a held strain, and d for a free crystal.", "The values leave out spin–orbit coupling.", "The remaining notes are on the crystal's structure and ground state.", "The gap in r²SCAN+rVV10 is typically 20 to 30% too narrow, by our tests.", "With spin–orbit coupling a gap in r²SCAN+rVV10 is usually too narrow, so it needn't be nearer the real one than the gap without."], "values": {"largest_longitudinal_e_C_per_m2": 0.31, "largest_longitudinal_d_pC_per_N": 7.0, "largest_shear_d_pC_per_N": 12.6, "size_of_hydrostatic_d_pC_per_N": 0.0, "largest_longitudinal_g_mV_m_per_N": 75.3, "largest_thickness_coupling_k2_percent": 1.3, "largest_shear_thickness_coupling_k2_percent": 3.7, "largest_clamped_film_e31f_C_per_m2": 0.31, "largest_harvesting_figure_GPa": 1.0, "e_C_per_m2": {"e14": -0.26, "e36": -0.28}, "d_pC_per_N": {"d14": -11.8, "d36": -12.6}, "elastic_constants_GPa": {"C11": 64.6, "C12": 47.0, "C13": 46.3, "C33": 60.5, "C44": 22.3, "C66": 22.5}}, "structure": {"cell": {"a": 6.047, "c": 11.946}, "sites": [["Mg", "4d", 0, 0.5, 0.25], ["Hg", "2a", 0, 0, 0], ["Cd", "2b", 0, 0, 0.5], ["Se", "8i", 0.2481, 0.2481, 0.3686]], "relaxed_in": "r²SCAN+rVV10", "starting_structure": "a calculated one from the Alexandria database"}, "ground_state": {"method": "r²SCAN+rVV10", "program": "our DFT code", "energy_above_hull_meV_per_atom": 26, "magnetic_order": "none"}, "repeats": [{"of": "piezoelectricity", "report": ["VASP relaxed the crystal again, and strained it with its atoms held, for the stress, the forces and the Berry phase in r²SCAN+rVV10. Its vibrations at Γ and Born charges then give the atoms' shifts and what they add. The electronic permittivity, on which k² and g rest in part, is our DFT code's.", "Piezoelectric stress coefficients, with x along a and y in the plane of a and b: e₁₄ = −0.27 and e₃₆ = −0.29 C/m². Strain coefficients, for a free crystal: d₁₄ = −12.0 and d₃₆ = −12.7 pC/N.", "Elastic constants, with the atoms free and no field: C₁₁ = 65.2, C₁₂ = 47.3, C₁₃ = 46.6, C₃₃ = 60.8, C₄₄ = 22.5 and C₆₆ = 22.7 GPa.", "The longitudinal e is largest in size along (x, y, z) = (0.58, 0.58, 0.58), at −0.32 C/m². Of that, +0.68 comes from the electrons with the atoms held, and −1.00 from the atoms' shifts.", "A plate's most nearly longitudinal thickness vibration has a coupling k² of up to 1.4%, with the plate's normal along (x, y, z) = (0.57, 0.57, 0.59). Along it, the static permittivity with the cell held is 10.1, and the stiffness against stretching is 82 GPa. A shear thickness vibration's k² is up to 3.8%, with the normal along (x, y, z) = (0.70, 0.00, 0.72). Its motion is along (x, y, z) = (0.00, 1.00, 0.00), with an e of 0.28 C/m² in size and a stiffness at zero field of 22.6 GPa. The static permittivity along that normal is 10.0.", "In a film that its substrate holds in the plane, the transverse coefficient e₃₁,f, which is the charge on its faces for a stretch in the plane, is up to 0.31 C/m² in size, with the film's normal along (x, y, z) = (0.58, 0.58, 0.58). With that normal, e₃₁,f is +0.31 C/m² for a stretch along (x, y, z) = (0.71, −0.71, 0.00), against +0.30 for one across that. Of the +0.31, −0.65 comes from the electrons with the atoms held, and +0.96 from the atoms' shifts. The harvesting figure e₃₁,f²/ε is up to 1.1 GPa, with the normal along (x, y, z) = (0.58, 0.58, 0.58), where the film's relative permittivity is 10.3.", "In size, the largest longitudinal d is 7.1 pC/N, along (x, y, z) = (0.58, 0.58, 0.58). The largest voltage coefficient g of a plate with electrodes on its faces, which is d over the free crystal's permittivity, both along its normal, is 76.0 mV m/N, along (x, y, z) = (0.57, 0.57, 0.59). The largest shear coefficient of any cut is 12.7 pC/N in size, with the field along c, and the shear in the plane normal to the field. The crystal isn't polar, so an equal pressure on all sides gives no polarisation.", "The repeat took the electronic permittivity from our DFT code, so it doesn't test that."], "run_times": {"this_calculation": ["The learned potential PET-OMat, finite-difference Hessian to precondition DFT's relaxation (8 atoms): 11 s on 4 vCPUs (AMD EPYC).", "Our DFT code, r²SCAN+rVV10 finite-difference Γ-point phonons with their ground state (8 atoms, 5×5×5 k-mesh): 75 s on 16 vCPUs (AMD EPYC).", "Our DFT code, r²SCAN DFPT permittivity and Born charges with their ground state (8 atoms, 5×5×5 k-mesh, 7×7×7 k-mesh for the density and further k-points of its own for the field's response): 42 s on 16 vCPUs (AMD EPYC)."]}}], "notes_on_the_results": {"notes": ["The longitudinal e is largest in size along (x, y, z) = (0.58, 0.58, 0.58), at −0.31 C/m². Of that, +0.69 comes from the electrons with the atoms held, and −1.00 from the atoms' shifts.", "A plate's most nearly longitudinal thickness vibration has a coupling k² of up to 1.3%, with the plate's normal along (x, y, z) = (0.57, 0.57, 0.59). Along it, the static permittivity with the cell held is 10.1, and the stiffness against stretching is 82 GPa. A shear thickness vibration's k² is up to 3.7%, with the normal along (x, y, z) = (0.70, 0.00, 0.72). Its motion is along (x, y, z) = (0.00, 1.00, 0.00), with an e of 0.27 C/m² in size and a stiffness at zero field of 22.4 GPa. The static permittivity along that normal is 9.9.", "In a film that its substrate holds in the plane, the transverse coefficient e₃₁,f, which is the charge on its faces for a stretch in the plane, is up to 0.31 C/m² in size, with the film's normal along (x, y, z) = (0.58, 0.58, 0.58). With that normal, e₃₁,f is +0.31 C/m² for a stretch along (x, y, z) = (0.71, −0.71, 0.00), against +0.29 for one across that. Of the +0.31, −0.65 comes from the electrons with the atoms held, and +0.96 from the atoms' shifts. The harvesting figure e₃₁,f²/ε is up to 1.0 GPa, with the normal along (x, y, z) = (0.58, 0.58, 0.58), where the film's relative permittivity is 10.2.", "In size, the largest longitudinal d is 7.0 pC/N, along (x, y, z) = (0.58, 0.58, 0.58). The largest voltage coefficient g of a plate with electrodes on its faces, which is d over the free crystal's permittivity, both along its normal, is 75.3 mV m/N, along (x, y, z) = (0.57, 0.57, 0.59). The largest shear coefficient of any cut is 12.6 pC/N in size, with the field along c, and the shear in the plane normal to the field. The crystal isn't polar, so an equal pressure on all sides gives no polarisation."]}, "run_times": {"this_property": ["Our DFT code, r²SCAN+rVV10 finite-difference Γ-point phonons with their ground state (8 atoms, 75 k-points): 30 s on 16 vCPUs (AMD EPYC).", "Our DFT code, r²SCAN DFPT permittivity and Born charges with their ground state (8 atoms, 75 k-points, 7×7×7 k-mesh for the density and further k-points of its own for the field's response): 2.1 min on 4 vCPUs (Intel Xeon 6975P-C).", "Our DFT code, r²SCAN+rVV10 single point with Berry-phase polarisation, 5 runs (8 atoms, 6×6×6 k-mesh): 56 s to 1.8 min each on 4 vCPUs (AMD EPYC), summing to 6.7 min.", "Together these used 43 vCPU-minutes."]}}